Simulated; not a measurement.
{"property": "core-level binding energies and their shifts (XPS)", "surface": "bare Co(0001)", "species": "InCl3 (indium trichloride), after a reaction on the surface. It is split into In (bonded to the surface's Co) and 3 × Cl (bonded to the surface's Co). Within the adsorbate 3 In–Cl bonds opened.", "structure_from": "r²SCAN+rVV10 in our DFT code relaxed it, after a search with a learned potential. That search was for the whole adsorbate and met this product on the way, so other products may lie lower, and the barrier to it wasn't calculated. In that functional it lies at -4.45 eV from the clean slab and the free adsorbate.", "series": ["Core levels of the products of the adsorption of the compounds MCl3 on bare Co(0001), changing the central atom M", "Core levels of the products of the adsorption of InCl3 on the close-packed faces of bare metals, changing the metal", "Core levels of the products of the adsorption of InCl3 on the metals, nitrides and oxides that meet in selective deposition, changing the surface"], "slab": "The slab was cut from the bulk crystal, with 4 atomic layers. The lowest 2 are held at the bulk's places. Here its cell has 64 Co, In and 3 Cl in all, on 0.84 nm², which makes 1.19 of the added species per nm².", "definition": "A binding energy is the energy that takes one electron out of that atom's core shell, with the other electrons relaxed and the nuclei held, as in the main line of an X-ray photoelectron spectrum (XPS). It counts from the Fermi level. For a shift from a gas, the clean face's work function is added. A shift is this line less the other, so that a positive one is a higher binding energy. Its initial-state part is the change in the depth of the shell's Kohn–Sham level without a hole, and its final-state part is the rest, which is negative where the hole is better screened. Satellites, multiplets and vibrations are left out.", "method": "Plane-wave PAW DFT in VASP 6.6.1, in r²SCAN, RPBE and PBEsol, all on that one structure, with a cutoff of 450 eV, real-space projectors, Gaussian smearing of 0.15 eV, a shifted 3×3 mesh, and the Coulomb kernel cut off across the vacuum. The PAW files are Co, In_d and Cl_GW. Each energy is the difference of two self-consistent total energies, with and without the hole (ΔSCF). The hole is spherical and has no spin, and the rest of the core is frozen. The runs are spin-polarised, with a free moment. The electron goes to the Fermi level. Our own classical correction, for a charge and its mirror image with the calculated dipole, takes out the repulsion of the hole's periodic images. Charges are Bader's, from critic2, and count the hole's own. They're only a rough guide to a shift, since a hole makes its atom's basin swell, and the border between two atoms of one element moves easily. So a species' gain of Bader electrons overstates what the hole draws from the slab, most of all where its atom is bonded to the surface. A bond here is a distance within about 0.4 Å of the sum of two covalent radii.", "scale": "The calculation gives only differences, so each functional is made to match one measured line of each element, which no shift depends on: In 3d5/2 at 443.9 eV from the Fermi level in indium (as given by the X-Ray Data Booklet); Cl 2p3/2 at 207.39 eV in HCl gas (as given by Beach, 1985); Co 2p3/2 at 778.06 eV from the Fermi level in CoTe₂ (as given by Shelke et al., 2025).", "known_errors": "Our lab check was on faces of metals, clean and with atoms or small molecules. r²SCAN missed 19 measured shifts of the substrate's own top atoms by 0.07 eV on average, or 20% of their mean size (RPBE by 0.06 eV and PBEsol by 0.06 eV), and by 0.1 at most, and had the right sign in 15 of the 15 of 0.2 eV or more. It missed 34 binding energies by 0.20 eV on average, or 0.05% (RPBE by 0.26 eV and PBEsol by 0.27 eV), and by 0.7 at most. In a change of those from one species or surface to another it missed by 0.29 eV, or 23% of the changes' mean size. That met our own marks. It had no case like this one, with such a species on this sort of substrate, so these values' errors may be larger. The scale of In and Co is set in a metallic crystal, and carries over to other materials less well. On such scales r²SCAN's binding energies of gases were off from measurements by -0.1 to +0.1 eV for Sn, -1.2 to -0.3 eV for Ti, -1.1 to -0.3 eV for Cr, +0.3 to +0.4 eV for Fe and +0.2 to +0.9 eV for Co (at most 0.3%), and no other element was tested. A distance between such a line and another element's has that error too, and shifts between like compounds should be surer. On the molecules by which we chose the PAW files, r²SCAN's shifts differed on average from those of all-electron PySCF, whose whole core relaxes, by 0.04 eV for In (2%; 3 molecules; 0.08 eV in the final-state part alone), 0.09 eV for Cl (3%; 7 molecules; 0.03 eV in the final-state part alone) and 0.04 eV for Co (5%; 2 molecules; 0.17 eV in the final-state part alone). In tests on Al, Cu or Ru, a line moved by 0.02 eV on average and 0.07 at most with the holes twice as far apart, at the same coverage (6 holes, in PBEsol); by 0.01 eV on average and 0.02 at most with a finer k-mesh (6 holes, in PBEsol); by 0.04 eV on average and 0.14 at most with a cutoff of 600 eV and exact projectors (6 holes, in r²SCAN). At the top of a tall species the holes' distance moved one by 0.11 eV. No thicker slab of a metal was tested. No shift of a surface species from a free molecule was checked against measurements, and such a one also has the error of the face's vacuum level. The lines are for this coverage, and include the field of the species in the other cells. In three PBEsol tests outside metals, a quarter of the coverage moved a line by 0.14 to 0.37 eV, or 14 to 27% of the species' change to the vacuum level. A line also depends on its structure: bonds 0.02 Å shorter moved one molecule's Hf 4f by 0.22 eV.", "substrate": {"about": "Its own lines are of a hole in a supercell of 36 atoms of the bulk crystal, at the slab's calculated lattice. The scales' crystals have lattices of their own, so even a pure metal's line can differ a little from the one that sets its scale.", "binding_energy_eV": {"Co 2p3/2": {"r²SCAN": 778.42, "RPBE": 778.29, "PBEsol": 778.35}}, "clean_face's_work_function_eV": {"r²SCAN": 5.01, "RPBE": 4.78, "PBEsol": 5.1}, "work_function_with_the_species_in_r²SCAN_eV": 4.69}, "lines": [{"line": "In 3d5/2", "atom": "In1", "which_is": "In, bonded to 3 Co of the surface", "atoms_like_it_with_itself": 1, "bond_lengths_ang": {"surface Co": [2.62, 2.9, 2.92]}, "height_over_the_clean_face's_outermost_heavy_atom_ang": 2.4, "binding_energy_eV": {"r²SCAN": 443.89, "RPBE": 443.9, "PBEsol": 443.89}, "shifts": [{"from": "free InCl3's In bonded to 3 Cl", "eV": {"r²SCAN": -4.39, "RPBE": -4.37, "PBEsol": -4.16}, "initial-state_part_in_r²SCAN_eV": -1.15, "final-state_part_in_r²SCAN_eV": -3.24}], "in_r²SCAN": {"bader_charge_without_and_with_the_hole_e": [0.45, 0.48], "species'_gain_of_bader_electrons_with_the_hole": 0.97, "moment_without_and_with_the_hole_muB": [-0.11, -0.19], "correction_for_the_hole's_images_already_included_eV": 0.0}}, {"line": "Cl 2p3/2", "atom": "Cl2", "which_is": "Cl, bonded to 3 Co of the surface", "atoms_like_it_with_itself": 3, "bond_lengths_ang": {"surface Co": [2.33, 2.35, 2.37]}, "height_over_the_clean_face's_outermost_heavy_atom_ang": 1.9, "binding_energy_eV": {"r²SCAN": 198.72, "RPBE": 198.77, "PBEsol": 198.79}, "shifts": [{"from": "free InCl3's Cl bonded to In", "eV": {"r²SCAN": -2.19, "RPBE": -2.29, "PBEsol": -2.07}, "initial-state_part_in_r²SCAN_eV": 0.71, "final-state_part_in_r²SCAN_eV": -2.9}], "in_r²SCAN": {"bader_charge_without_and_with_the_hole_e": [-0.57, -0.06], "species'_gain_of_bader_electrons_with_the_hole": 0.59, "range_of_the_like_atoms'_initial-state_shifts_from_this_one_eV": [-0.03, 0.03], "correction_for_the_hole's_images_already_included_eV": -0.01}}, {"line": "Co 2p3/2", "atom": "Co3", "which_is": "surface Co bonded to 9 Co, and to Cl and In of the species", "atoms_like_it_with_itself": 1, "bond_lengths_ang": {"Co": "2.42 to 2.55", "species Cl": [2.4], "species In": [2.92]}, "height_over_the_clean_face's_outermost_heavy_atom_ang": 0.1, "doubt": "The atom has a moment, so its measured line is split by the hole's spin, and this is only about the mean of those parts.", "binding_energy_eV": {"r²SCAN": 778.28, "RPBE": 778.09, "PBEsol": 778.14}, "shifts": [{"from": "the substrate's own line", "eV": {"r²SCAN": -0.13, "RPBE": -0.21, "PBEsol": -0.21}, "initial-state_part_in_r²SCAN_eV": -0.19, "final-state_part_in_r²SCAN_eV": 0.06}], "in_r²SCAN": {"bader_charge_without_and_with_the_hole_e": [0.06, -0.04], "moment_without_and_with_the_hole_muB": [1.81, 0.49], "correction_for_the_hole's_images_already_included_eV": 0.0}}, {"line": "Co 2p3/2", "atom": "Co4", "which_is": "surface Co bonded to 9 Co, and to Cl of the species", "atoms_like_it_with_itself": 8, "bond_lengths_ang": {"Co": "2.41 to 2.52", "species Cl": [2.35]}, "height_over_the_clean_face's_outermost_heavy_atom_ang": 0.0, "doubt": "The atom has a moment, so its measured line is split by the hole's spin, and this is only about the mean of those parts.", "binding_energy_eV": {"r²SCAN": 778.29, "RPBE": 778.08, "PBEsol": 778.13}, "shifts": [{"from": "the substrate's own line", "eV": {"r²SCAN": -0.13, "RPBE": -0.22, "PBEsol": -0.22}, "initial-state_part_in_r²SCAN_eV": -0.14, "final-state_part_in_r²SCAN_eV": 0.01}], "in_r²SCAN": {"bader_charge_without_and_with_the_hole_e": [0.15, 0.02], "moment_without_and_with_the_hole_muB": [1.87, 0.53], "correction_for_the_hole's_images_already_included_eV": 0.0}}, {"line": "Co 2p3/2", "atom": "Co5", "which_is": "surface Co bonded to 9 Co, and to In of the species", "atoms_like_it_with_itself": 2, "bond_lengths_ang": {"Co": "2.38 to 2.46", "species In": [2.62]}, "height_over_the_clean_face's_outermost_heavy_atom_ang": 0.0, "doubt": "The atom has a moment, so its measured line is split by the hole's spin, and this is only about the mean of those parts.", "binding_energy_eV": {"r²SCAN": 778.36, "RPBE": 778.18, "PBEsol": 778.22}, "shifts": [{"from": "the substrate's own line", "eV": {"r²SCAN": -0.05, "RPBE": -0.12, "PBEsol": -0.13}, "initial-state_part_in_r²SCAN_eV": -0.13, "final-state_part_in_r²SCAN_eV": 0.08}], "in_r²SCAN": {"bader_charge_without_and_with_the_hole_e": [-0.18, -0.24], "moment_without_and_with_the_hole_muB": [1.7, 0.42], "correction_for_the_hole's_images_already_included_eV": 0.0}}], "agreement_of_the_functionals": {"shifts_whose_sign_they_agree_on": 4, "shifts_whose_sign_they_disagree_on": 0, "other_shifts_within_0.1_eV_of_zero_in_one_or_more": 1, "their_mean_span": "0.14 eV, or 10% of the shifts' mean size"}, "clean_face's_top_atoms'_binding_energies_in_r²SCAN_eV": ["Co bonded to 9 Co, 0.0 Å deep: 778.28", "Co bonded to 12 Co, 1.9 Å deep: 778.47"], "structure": {"about": "In Å, with z along the outward normal. The atoms with lines are numbered, and the rest of the species and the slab's nearest atoms follow.", "cell_ang": [[9.853, 0.0, 0.0], [-4.927, 8.533, 0.0], [0.0, 0.0, 19.0]], "atoms": ["In1 0.00 0.00 0.00", "Cl2 -1.61 3.26 -0.50", "Co3 -0.33 -1.74 -2.32", "Co4 -2.79 -1.79 -2.36", "Co5 0.91 0.36 -2.43", "Cl -4.06 -1.08 -0.51", "Cl -0.33 -3.29 -0.48", "Co -5.30 -1.80 -2.35", "Co -1.57 4.66 -2.36", "Co 0.91 -3.92 -2.36", "Co -4.03 0.40 -2.33", "Co -1.60 -3.95 -2.34", "Co -2.83 2.46 -2.35", "Co -0.30 2.46 -2.31", "Co 2.14 1.06 -4.35", "Co 0.88 -1.08 -4.34", "Co -0.35 1.08 -4.33", "Co -4.03 -1.07 -4.30", "Co -1.57 -1.08 -4.31", "Co 3.33 0.37 -2.41", "Co -2.80 -3.20 -4.32", "Co -1.55 0.34 -2.43", "Co 2.13 2.48 -2.42", "Co 2.13 -1.76 -2.43", "Co -0.34 -3.21 -4.28", "Co -4.01 -3.93 -2.44", "Co -5.27 2.47 -2.44", "Co 3.36 -1.07 -4.32", "Co -4.05 -5.34 -4.32", "Co -2.81 1.07 -4.31", "Co -5.27 -3.20 -4.32"]}, "run_times": ["the ground state of a slab in VASP, in PBEsol and then RPBE and then r²SCAN (68 atoms): 4,401 s on 16 vCPUs (AMD EPYC).", "a core hole of a slab in VASP, in PBEsol and then RPBE and then r²SCAN, 5 runs (68 atoms): 3,910 to 5,315 s each on 16 vCPUs (AMD EPYC, Intel Xeon)."]}